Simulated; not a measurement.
{"formula": "Cu6CrO8", "space_group": "Pm-3", "property": "lattice thermal conductivity", "of": {"temperature_K": 600}, "method": {"name": "the phonons' Boltzmann equation with three-phonon, four-phonon and isotope scattering but none by spins, and wave-like tunnelling between branches, on forces from r²SCAN+U", "program": "The DFT code, phono3py 4.13 and FourPhonon 1.3, with our own scripts for the force constants and the isotopes' scattering", "known_error": "In our test of r²SCAN near 300 K on 7 crystals with such strongly damped phonons, it was typically a factor of 1.4 from the measured value, and mostly too low. None of those was a metal or a magnet, or held hydrogen. Our tests used an earlier version of our scripts."}, "notes": ["The crystal is taken as perfectly ordered, and any mixing of its elements on one kind of site, as in a solid solution, would usually lower the conductivity, and greatly if their masses differ widely.", "The conductivity is a mean over directions, for the perfect lattice as it is at 0 K, whether or not that survives to this temperature.", "The force constants were fitted to the forces in 26 randomly displaced supercells, with Born charges found by perturbation theory with PBEsol+U, on the crystal as relaxed in that, with a U of 2.8 eV on Cr and 7 eV on Cu.", "The strongest bonds set the cubic forces' share, which says little of a loosely held atom.", "The carriers' medians are weighted by the heat that each mode carries, and that of the free path needn't be the product of the other two. These medians follow whichever modes still carry the heat, so more scattering can raise them.", "Branches are counted from the lowest at each wavevector.", "The phonons' mesh has 729 wavevectors, and a listed mode's share of the heat is that of all its equivalent wavevectors together. The modes nearest Γ also stand for the longer waves that the mesh misses, so their shares, and those of the lowest frequencies, depend on the mesh.", "Tunnelling between branches is in the conductivity, and is left out of the shares of the heat and of the medians.", "The heat capacity and the diffusivity too are the vibrations' alone.", "Wavevectors q are in the reciprocal axes of the conventional cell.", "The remaining notes are on the crystal's structure and ground state.", "r²SCAN binds monovalent Cu in oxides too weakly against divalent Cu and the metal, by about 0.1 eV for each Cu atom in our test against measurement. So it makes Cu₂O unstable against CuO and Cu, though the real one is stable.", "r²SCAN+U can choose the wrong magnetic order, or give one to a crystal that really has none."], "caution": "Some of these results are doubtful; see the notes after them.", "structure": {"cell": {"a": 5.391}, "sites": [["Cu", "6f", 0.2523, 0, 0.5], ["Cr", "1a", 0, 0, 0], ["O", "8i", 0.2269, 0.2269, 0.2269]], "relaxed_in": "r²SCAN+U (U = 1 eV on Cr)", "starting_structure": "a calculated one from the Alexandria database"}, "values": {"conductivity_W_per_m_K": 6.8, "isotopically_pure_conductivity_W_per_m_K": 6.9, "conductivity_in_100_nm_grains_W_per_m_K": 5.2, "frequency_below_which_heat_is_carried_in_100_nm_grains_cm-1": {"50%": 77, "90%": 240}, "percent_of_heat_by_the_lowest_three_branches_in_100_nm_grains": 74, "lattice_thermal_diffusivity_mm2_per_s": 1.9, "isochoric_heat_capacity_MJ_per_m3_K": 3.7, "heat_carriers": {"median_free_path_nm": 30, "median_speed_km_per_s": 4.3, "median_lifetime_ps": 6.2, "percent_of_heat_capacity_that_carries_half_the_heat": 0.8}, "frequency_below_which_heat_is_carried_cm-1": {"50%": 65, "90%": 192}, "percent_of_heat_by_frequency_cm-1": {"0 to 50": 17, "50 to 100": 57, "100 to 150": 13, "150 to 200": 4, "200 to 250": 2, "250 to 300": 2, "300 to 350": 1, "over 350": 5}, "percent_of_heat_by_branch": {"1": 28, "2": 30, "3": 22, "4": 3, "5": 2, "6": 2, "7 to 45": 13}, "modes_that_carry_the_most_heat": [{"branch": 3, "at": "q = (1/9, 0, 0)", "equivalent_wavevectors": 6, "frequency_cm-1": 50, "speed_km_per_s": 7.0, "lifetime_ps": 18, "percent_of_heat": 6.0}, {"branch": 3, "at": "q = (1/9, 1/9, 0)", "equivalent_wavevectors": 12, "frequency_cm-1": 58, "speed_km_per_s": 5.8, "lifetime_ps": 13, "percent_of_heat": 5.2}, {"branch": 2, "at": "q = (1/9, 1/9, 0)", "equivalent_wavevectors": 12, "frequency_cm-1": 44, "speed_km_per_s": 4.3, "lifetime_ps": 18, "percent_of_heat": 3.9}, {"branch": 2, "at": "q = (2/9, 1/9, 0)", "equivalent_wavevectors": 12, "frequency_cm-1": 53, "speed_km_per_s": 5.9, "lifetime_ps": 11, "percent_of_heat": 3.4}, {"branch": 1, "at": "q = (4/9, 1/9, 1/9)", "equivalent_wavevectors": 24, "frequency_cm-1": 66, "speed_km_per_s": 5.5, "lifetime_ps": 6.0, "percent_of_heat": 2.9}, {"branch": 1, "at": "q = (2/9, 1/9, 1/9)", "equivalent_wavevectors": 24, "frequency_cm-1": 51, "speed_km_per_s": 4.0, "lifetime_ps": 11, "percent_of_heat": 2.9}, {"branch": 2, "at": "q = (2/9, 1/9, 1/9)", "equivalent_wavevectors": 24, "frequency_cm-1": 58, "speed_km_per_s": 4.3, "lifetime_ps": 8.3, "percent_of_heat": 2.7}, {"branch": 1, "at": "q = (2/9, 2/9, 1/9)", "equivalent_wavevectors": 24, "frequency_cm-1": 59, "speed_km_per_s": 4.8, "lifetime_ps": 6.6, "percent_of_heat": 2.5}], "heat_capacity_weighted_anharmonic_linewidth_percent_of_frequency": 5.7, "cubic_forces_at_classical_thermal_displacements_percent_of_harmonic": 24, "four_phonon_percent_of_heat_carrying_phonons_scattering": 12, "tunnelling_percent_of_conductivity": 12}, "ground_state": {"method": "r²SCAN+U", "program": "dft", "energy_above_hull_meV_per_atom": 141, "magnetic_order": "antiferromagnetic"}, "notes_on_the_results": {"notes": ["Those differ slightly, which adds to the error of any difference between the runs, and can by itself fail a check.", "The Born charges and ε∞ were averaged over the lattice's symmetry, which moved the charges by up to 10% of the largest one.", "The isotopes' scattering is by Tamura's formula, with each atom's density of modes from our own sum over 22,222 wavevectors, in place of phono3py's widths.", "The forces are those of the antiferromagnetic state that was calculated, at 0 K. Its spins or orbitals then have less symmetry than the crystal, so the fit averages the force constants over their domains, and misses the harmonic forces by 3.6%. Heat that the spins carry is left out, and so is their scattering of phonons. That scattering would lower the lattice's part, above all where the spins are disordered. In our test at 300 K, MnF₂, MnO and MnTe, and NiO and Fe₂O₃ with a U, came out at 0.7 to 1.4 times their measured conductivities, but Cr₂O₃ at 3.4 times.", "The conductivity would be 12% higher without four-phonon scattering, and unchanged in the relaxation-time approximation.", "Our own correction for the longest sound waves, which phono3py's mesh samples poorly, gives 9% of the conductivity.", "The grains' walls are taken to scatter every phonon. The conductivity in grains includes 0.84 W/(m K) of tunnelling, which was calculated again with the walls' scattering added to the modes' widths.", "Tunnelling isn't calculated again for the mean values without four-phonon scattering and with one isotope of each element, but is held at 0.85 W/(m K).", "By the fitted force constants, the lowest optical mode at Γ is 123 cm⁻¹, with 65% of its kinetic energy on Cu and 35% on O; and the lowest mode of the waves that double the cell, at X, is 39 cm⁻¹, moving the atoms mostly across the wavevector, with 60% of its kinetic energy on Cu, 27% on O and 13% on Cr. Under 40 cm⁻¹ the fit can be off by tens of cm⁻¹, and can hide a weak instability. A mode can be low because its atoms are heavy, so these shares needn't show which atom is held most loosely.", "At 600 K its phonons are strongly damped. Heat then also shifts their frequencies, which is left out, and can change the value by a third or more.", "A separate calculation of its harmonic spectrum, by frozen waves, found no imaginary mode at its own wavevectors.", "The remaining notes are on the crystal's structure and ground state.", "In its magnetic order, a distortion strains the crystal by up to 2.5% and shifts atoms by up to 0.09 Å, which is averaged out in the structure that is given.", "The crystal has moments on Cu, which has no U, and in our tests on such compounds so narrow a gap in r²SCAN+U was typically a seventh of HSE06's."]}, "run_times": {"this_property": ["Drawing of randomly displaced supercells: 1 s on 4 vCPUs (AMD EPYC).", "r²SCAN+U single point, 30 runs (spin-polarised): from 3.4 min (120 atoms, 16 k-points) to 19 min (150 atoms, 36 k-points) on 16 vCPUs (AMD EPYC), summing to 3.4 h.", "r²SCAN+U single point, 2 runs (spin-polarised): 28 min (120 atoms, 3×3×3 k-mesh) and 1.9 h (150 atoms, 24 k-points) on 32 vCPUs (AMD EPYC).", "PBEsol+U single point, 2 runs (30 atoms, 3×3×3 k-mesh, spin-polarised): 19 to 32 s each on 4 vCPUs (AMD EPYC).", "PBEsol+U single point, 2 runs (30 atoms, spin-polarised): 36 s (128 k-points) and 41 s (5×5×5 k-mesh) on 16 vCPUs (AMD EPYC).", "PBEsol+U search for the lowest filling of the orbitals (30 atoms, 2×2×2 k-mesh, spin-polarised, light settings): 27 s on 4 vCPUs (AMD EPYC).", "PBEsol+U relaxation (30 atoms, 4×4×4 k-mesh, spin-polarised, 6 steps): 36 s on 16 vCPUs (AMD EPYC).", "PBEsol+U single point with band energies, 3 runs (30 atoms, 5×5×5 k-mesh, spin-polarised): from 35 s (bands at 15 k-points) to 75 s (bands at 81 k-points) on 16 vCPUs (AMD EPYC), summing to 2.8 min.", "PBEsol+U DFPT permittivity and Born charges with their ground state (30 atoms, 4×4×4 k-mesh, further k-points of its own for the field's response, spin-polarised): 3.7 min on 16 vCPUs (AMD EPYC).", "phono3py and FourPhonon, phonon Boltzmann transport with three-phonon scattering and randomly sampled four-phonon processes, after a fit of force constants to given forces (15 atoms, 729 three-phonon q-points): 2.9 min on 16 vCPUs (AMD EPYC).", "Together these used 133 vCPU-hours."]}}